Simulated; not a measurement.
{"formula": "NaErS2", "space_group": "R-3m", "property": "Seebeck coefficient against doping and temperature", "of": {"carriers": "electrons"}, "method": {"name": "Boltzmann equation at a constant relaxation time, on r²SCAN's bands with spin–orbit coupling", "program": "VASP 6.6.1 and BoltzTraP2 26.3.1", "known_error": "In our only tests with gaps over 1 eV in r²SCAN, on three oxides and TiCoSb, whose gaps reach 2.2 eV, it fell short of all 14 measured coefficients, typically by a third."}, "notes": ["The bands are VASP's, with its own PAW files, since our DFT code can't give spin–orbit coupling with the PAW files that we made to hold 4f in the core. So their gap without the coupling can differ from the ground state's.", "BoltzTraP2 interpolated the bands from 242 k-points that symmetry leaves distinct, and misses further points near the edges by about 1 meV.", "Each mass is that of one parabolic band with as many electrons and the same conductivity or Seebeck coefficient.", "The values without an axis are for grains of all orientations side by side.", "While one sign of carrier conducts, the coefficient depends on how the relaxation time changes with energy, and not on its length. The second set of values has scattering in proportion to the density of states, which in doped crystals missed measurements by more, nearly always falling short, and sometimes had the wrong sign.", "The highest power factor is sought among the dopings of 10¹⁷ to 10²¹ per cm³ that give the coefficient the carriers' own sign, and leave the Fermi level within 0.5 eV of the gap.", "Doping only moves the Fermi level in the static crystal's bands, which is crude at 10²¹ per cm³. Phonon drag and polarons are left out, and whether the crystal can be so doped or so heated isn't calculated.", "The remaining notes are on the crystal's structure and ground state.", "Er is calculated as trivalent, with its 4f electrons held in the core, so their moment and levels are left out. Its PAW file is pslibrary's, regenerated with an added f projector that was set by agreement with VASP.", "The gap in r²SCAN is usually too narrow, but the 4f levels that are left out, above all Pr's and Tb's, can really lie inside a wide gap, and make the real one narrower still."], "caution": "The crystal's structure or ground state is in some doubt; see the notes after the results.", "structure": {"cell": {"a": 3.931, "c": 19.821}, "sites": [["Na", "3a", 0, 0, 0], ["Er", "3b", 0, 0, 0.5], ["S", "6c", 0, 0, 0.2421]], "relaxed_in": "r²SCAN", "starting_structure": "a measured one from the Crystallography Open Database"}, "values": {"net_doping_per_cm3": [1e+18, 1e+19, 1e+20, 1e+21], "seebeck_coefficient_microvolt_per_K": {"300 K": [-535, -338, -156, -43], "600 K": [-626, -428, -236, -84], "900 K": [-681, -483, -288, -119]}, "seebeck_coefficient_with_scattering_by_density_of_states_microvolt_per_K": {"300 K": [-484, -289, -116, -22], "600 K": [-575, -378, -188, -47], "900 K": [-627, -429, -235, -73]}, "seebeck_coefficient_by_axis_microvolt_per_K": {"a": {"300 K": [-536, -339, -156, -44], "600 K": [-628, -430, -238, -87], "900 K": [-685, -487, -292, -125]}, "c": {"300 K": [-532, -336, -153, -38], "600 K": [-620, -422, -229, -72], "900 K": [-668, -470, -274, -98]}}, "conductivity_over_relaxation_time_1e18_per_ohm_m_s": {"300 K": [0.052, 0.52, 5.1, 46], "600 K": [0.05, 0.5, 5.0, 45], "900 K": [0.048, 0.48, 4.8, 44]}, "conductivity_over_relaxation_time_by_axis_1e18_per_ohm_m_s": {"a": {"300 K": [0.059, 0.59, 5.8, 54], "600 K": [0.057, 0.57, 5.7, 53], "900 K": [0.055, 0.55, 5.5, 52]}, "c": {"300 K": [0.039, 0.39, 3.8, 31], "600 K": [0.036, 0.36, 3.5, 30], "900 K": [0.033, 0.33, 3.3, 27]}}, "fermi_level_above_the_conduction_band_bottom_eV": {"300 K": [-0.1, -0.03, 0.04, 0.25], "600 K": [-0.25, -0.13, 0.01, 0.23], "900 K": [-0.42, -0.24, -0.05, 0.22]}, "conductivity_mass_in_electron_masses": {"300 K": [0.54, 0.54, 0.55, 0.61], "600 K": [0.56, 0.56, 0.57, 0.62], "900 K": [0.59, 0.59, 0.59, 0.64]}, "seebeck_mass_in_electron_masses": {"300 K": [1.4, 1.4, 1.4, 1.4], "600 K": [1.4, 1.4, 1.4, 1.5], "900 K": [1.4, 1.4, 1.4, 1.5]}, "highest_power_factor_over_relaxation_time_1e10_W_per_m_K2_s": {"300 K": 13, "600 K": 35, "900 K": 63}, "doping_at_that_power_factor_per_cm3": {"300 K": 1e+20, "600 K": 4e+20, "900 K": 8e+20}, "seebeck_coefficient_at_that_power_factor_microvolt_per_K": {"300 K": -132, "600 K": -132, "900 K": -131}, "gap_of_these_bands_eV": 2.66}, "ground_state": {"method": "r²SCAN", "program": "our DFT code", "energy_above_hull_meV_per_atom": 0, "magnetic_order_without_4f_moments": "none"}, "notes_on_the_results": {"notes": ["The bands have a gap of 2.66 eV, against a gap of 2.72 eV without spin–orbit coupling. The 4f electrons of Er are held in the core. That leaves out their moments, which would scatter the carriers, and their levels, which may lie in the gap and trap them.", "Within 0.3 eV of their bottom, the conduction bands have minima at the zone-boundary point k = (0, 0.5, 1) (3 valleys). Here k is in the reciprocal axes of the conventional cell. Valleys with a barrier of under 15 meV between them count as one.", "The remaining notes are on the crystal's structure and ground state.", "Learned potentials relaxed some other structures of this formula and put them higher, and DFT didn't calculate them, so one may still be lower."]}, "run_times": {"this_property": ["VASP, r²SCAN single point, 2 runs (4 atoms): 28 s (64 k-points, light settings) and 71 s (256 k-points) on 4 vCPUs (AMD EPYC).", "VASP, r²SCAN single point with band energies (4 atoms, 108 k-points, bands at 96 k-points): 2.4 min on 4 vCPUs (AMD EPYC).", "VASP, r²SCAN+SOC single point with band energies, 3 runs (4 atoms, 108 k-points): from 3.4 min (bands at 58 k-points) to 4.9 min (bands at 149 k-points) on 16 vCPUs, summing to 12 min.", "BoltzTraP2, band interpolation and Boltzmann transport (4 atoms, 4 bands, 242 irreducible k-points): 5 s on 4 vCPUs (Intel Xeon).", "BoltzTraP2, band interpolation and search for valleys (4 atoms, 4 bands, 242 irreducible k-points): 4 s on 4 vCPUs (Intel Xeon).", "Together these used 3.5 vCPU-hours."]}}